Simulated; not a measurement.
{"formula": "CuSeO4·5H2O", "space_group": "P-1", "property": "electric field gradients and quadrupole couplings", "method": {"name": "r²SCAN+U+rVV10 (U = 3 eV on Cu)", "program": "dft", "known_error": "In our tests on 74 crystals, none a known magnet or with a U, 83 quadrupole couplings lay typically 10% from the measured ones, but small ones can be far off, and in four salts with nearly degenerate d orbitals Fe's Mössbauer splittings were mostly 1.6 to 3 times too large."}, "notes": ["The gradients are for atoms at rest. Vzz is the tensor's principal value of largest size. A coupling is the size of eQVzz/h, for the isotope's tabulated quadrupole moment Q (Stone, IAEA, INDC(NDS)-0833, 2021). A site's number counts its element's sites in the structure's order.", "The gradients are those of the magnetic state, whose order, uneven filling of the orbitals or slight distortion can give a site a gradient or an asymmetry that the structure's symmetry forbids. Where it makes a site's atoms differ, the largest is given. An NQR line leaves out the hyperfine field of that order, which would split it.", "Our tests had no ²H. Where water or a CH₃, NH₃ or NH₄ group turns, a measured coupling is an average, and can be far smaller.", "The remaining notes are on the crystal's structure and ground state.", "In our tests on ten oxides and oxychlorides of divalent Cu, the gap in r²SCAN with a U missed measured ones by 0.4 eV on average, and was from 1.0 too narrow to 0.4 too wide.", "r²SCAN+U+rVV10 can choose the wrong magnetic order, or give one to a crystal that really has none."], "caution": "Some of these results are doubtful; see the notes after them.", "structure": {"cell": {"a": 6.072, "b": 6.112, "c": 10.617, "alpha": 77.07, "beta": 82.06, "gamma": 72.68}, "sites": [["Cu", "1a", 0, 0, 0], ["Cu", "1g", 0, 0.5, 0.5], ["H", "2i", 0.0803, 0.1851, 0.7045], ["H", "2i", 0.1254, 0.3038, 0.086], ["H", "2i", 0.15, 0.6367, 0.888], ["H", "2i", 0.2292, 0.6063, 0.6475], ["H", "2i", 0.2257, 0.7815, 0.5116], ["H", "2i", 0.3233, 0.1851, 0.8694], ["H", "2i", 0.3005, 0.9105, 0.3066], ["H", "2i", 0.3239, 0.1752, 0.6248], ["H", "2i", 0.3373, 0.089, 0.3805], ["H", "2i", 0.4207, 0.9022, 0.8896], ["Se", "2i", 0.3849, 0.5093, 0.2147], ["O", "2i", 0.0144, 0.7277, 0.9346], ["O", "2i", 0.1561, 0.2084, 0.6175], ["O", "2i", 0.1337, 0.6924, 0.5754], ["O", "2i", 0.2059, 0.7736, 0.1836], ["O", "2i", 0.2816, 0.0366, 0.8907], ["O", "2i", 0.332, 0.3843, 0.3651], ["O", "2i", 0.3477, 0.4639, 0.8001], ["O", "2i", 0.3703, 0.3462, 0.1135], ["O", "2i", 0.3728, 0.9209, 0.3808]], "relaxed_in": "r²SCAN+U+rVV10 (U = 3 eV on Cu)", "starting_structure": "a measured one from the Crystallography Open Database"}, "values": {"sites": {"Cu1": {"Vzz_1e21_V_per_m2": -20.1, "asymmetry": 0.16, "Vzz_axis": "at 89° to its shortest bond (to O)", "isotope": "63Cu", "quadrupole_coupling_size_MHz": 107, "highest_NQR_line_MHz": 53.7}, "Cu2": {"Vzz_1e21_V_per_m2": -20.5, "asymmetry": 0.18, "Vzz_axis": "at 87° to its shortest bond (to O)", "isotope": "63Cu", "quadrupole_coupling_size_MHz": 109, "highest_NQR_line_MHz": 55.0}, "H1": {"Vzz_1e21_V_per_m2": 3.73, "asymmetry": 0.09, "isotope": "2H", "quadrupole_coupling_size_MHz": 0.258, "highest_NQR_line_MHz": 0.2}, "H2": {"Vzz_1e21_V_per_m2": 3.12, "asymmetry": 0.18, "isotope": "2H", "quadrupole_coupling_size_MHz": 0.216, "highest_NQR_line_MHz": 0.171}, "H3": {"Vzz_1e21_V_per_m2": 3.17, "asymmetry": 0.17, "isotope": "2H", "quadrupole_coupling_size_MHz": 0.219, "highest_NQR_line_MHz": 0.174}, "H4": {"Vzz_1e21_V_per_m2": 3.44, "asymmetry": 0.12, "isotope": "2H", "quadrupole_coupling_size_MHz": 0.238, "highest_NQR_line_MHz": 0.186}, "H5": {"Vzz_1e21_V_per_m2": 3.08, "asymmetry": 0.14, "isotope": "2H", "quadrupole_coupling_size_MHz": 0.213, "highest_NQR_line_MHz": 0.167}, "H6": {"Vzz_1e21_V_per_m2": 3.26, "asymmetry": 0.14, "isotope": "2H", "quadrupole_coupling_size_MHz": 0.225, "highest_NQR_line_MHz": 0.177}, "H7": {"Vzz_1e21_V_per_m2": 3.67, "asymmetry": 0.11, "isotope": "2H", "quadrupole_coupling_size_MHz": 0.254, "highest_NQR_line_MHz": 0.197}, "H8": {"Vzz_1e21_V_per_m2": 3.1, "asymmetry": 0.12, "isotope": "2H", "quadrupole_coupling_size_MHz": 0.214, "highest_NQR_line_MHz": 0.167}, "H9": {"Vzz_1e21_V_per_m2": 3.31, "asymmetry": 0.12, "isotope": "2H", "quadrupole_coupling_size_MHz": 0.229, "highest_NQR_line_MHz": 0.179}, "H10": {"Vzz_1e21_V_per_m2": 3.08, "asymmetry": 0.15, "isotope": "2H", "quadrupole_coupling_size_MHz": 0.213, "highest_NQR_line_MHz": 0.168}, "Se": {"Vzz_1e21_V_per_m2": 1.8, "asymmetry": 0.61}, "O1": {"Vzz_1e21_V_per_m2": -15.1, "asymmetry": 0.43, "isotope": "17O", "quadrupole_coupling_size_MHz": 9.35, "highest_NQR_line_MHz": 2.71}, "O2": {"Vzz_1e21_V_per_m2": -13.6, "asymmetry": 0.67, "isotope": "17O", "quadrupole_coupling_size_MHz": 8.39, "highest_NQR_line_MHz": 2.34}, "O3": {"Vzz_1e21_V_per_m2": -12.8, "asymmetry": 0.65, "isotope": "17O", "quadrupole_coupling_size_MHz": 7.9, "highest_NQR_line_MHz": 2.21}, "O4": {"Vzz_1e21_V_per_m2": 17.3, "asymmetry": 0.07, "isotope": "17O", "quadrupole_coupling_size_MHz": 10.7, "highest_NQR_line_MHz": 3.21}, "O5": {"Vzz_1e21_V_per_m2": -14.1, "asymmetry": 0.56, "isotope": "17O", "quadrupole_coupling_size_MHz": 8.75, "highest_NQR_line_MHz": 2.49}, "O6": {"Vzz_1e21_V_per_m2": 17.1, "asymmetry": 0.09, "isotope": "17O", "quadrupole_coupling_size_MHz": 10.6, "highest_NQR_line_MHz": 3.18}, "O7": {"Vzz_1e21_V_per_m2": 16.4, "asymmetry": 0.06, "isotope": "17O", "quadrupole_coupling_size_MHz": 10.1, "highest_NQR_line_MHz": 3.04}, "O8": {"Vzz_1e21_V_per_m2": 17.3, "asymmetry": 0.16, "isotope": "17O", "quadrupole_coupling_size_MHz": 10.7, "highest_NQR_line_MHz": 3.2}, "O9": {"Vzz_1e21_V_per_m2": -12.5, "asymmetry": 0.86, "isotope": "17O", "quadrupole_coupling_size_MHz": 7.75, "highest_NQR_line_MHz": 2.1}}}, "ground_state": {"method": "r²SCAN+U+rVV10", "program": "dft", "energy_above_hull_meV_per_atom": 0, "magnetic_order": "ferromagnetic", "kind_of_order_is_decided_in_this_method": false}, "notes_on_the_results": {"notes": ["By Löwdin's projections, Cu1's d orbitals hold 9.18 electrons, and dxy + dx²−y² − (dxz + dyz)/2 − dz² is −0.74, with z along the axis of Vzz; Cu2's d orbitals hold 9.20 electrons, and dxy + dx²−y² − (dxz + dyz)/2 − dz² is −0.72, with z along the axis of Vzz. These counts move charge from anions to cations, so they compare only between sites with like neighbours, and to about 0.03 electron. A positive imbalance makes Vzz more positive, but uneven p orbitals, which aren't counted, often outweigh it.", "Where the asymmetry is near 1, Vzz's sign and axis say little.", "The remaining notes are on the crystal's structure and ground state.", "The magnetic order is undecided, since the lowest states are too close to rank with confidence.", "The electrons with a U may settle in several states, and this is the lowest that a search found in this cell."]}, "run_times": {"this_property": ["r²SCAN+U+rVV10 single point with electric field gradients (42 atoms, 120 k-points, spin-polarised): 79 s on 16 vCPUs (AMD EPYC).", "r²SCAN+U+rVV10 single point (42 atoms, 120 k-points, spin-polarised): 1.9 min on 16 vCPUs (AMD EPYC).", "Together these used 52 vCPU-minutes."]}}